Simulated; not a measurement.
{"material": "amorphous Hf₄₂Si₃₁Zr₂₇ oxide", "family": "amorphous high-κ oxides", "design": {"base": "Hf", "second": "Zr", "second_percent": 27, "third": "Si", "third_percent": 31, "fourth": null, "fourth_percent": 0, "nitrogen": 0}, "nominal_atomic_percent": {"Hf": 14.0, "O": 66.67, "Si": 10.33, "Zr": 9.0}, "method": "One cell of this glass, which learned potentials quenched from the melt and DFT then relaxed. One cell's values scatter about the glass's. Springs kept the hot anions from pairing. So fast a quench leaves more disorder than a real glass has, and the composition may really crystallise or unmix. VASP then calculated the cells in r²SCAN+rVV10 at one k-point, without spin. A cell counts as relaxed if no force is over 0.15 eV/Å. A learned potential proposes how the ions follow a strain or a field, and directions in which it slides are pinned. That can leave one cell's modulus a fifth too high. The moduli are Voigt's averages, an upper bound. Neighbours are counted within 1.32 times the cation's usual distance to its three nearest anions, and their means are over the cations. The mean bond length averages each kind of bond's median. The formation energy is from the elements' crystals and molecules, whose runs had their own cutoff and k-meshes, with no correction. The electrons' responses are plain r²SCAN's. The spectrum is of independent electrons on a finer mesh, with the empty bands raised by HSE06's shift. Tauc's line is fitted where α is 30,000 to 200,000 per cm, and no gap is given where it ends well below the cells' lowest transitions. The index is at 633 nm, from ε∞ in a finite field, with that spectrum's dispersion.", "check_against_measurements": {"summary": "Against measurements on dense films and bulk glasses of oxides and oxynitrides, this method's mean error, and its root-mean-square error in a change, were: density 1% low and 5% (45 cases); Young's modulus 18% low and 21% (29 cases); index 1% high and 3% (34 cases); dielectric constant κ 3% low and 37% (76 cases); Tauc gap 13% low and 23% (31 cases, and 1 with no value). Over amorphous materials of all sorts, they were 1% high and 2% for 50 bond lengths, and 1% high and 13% for 53 coordination numbers. No formation energy or thermal conductivity was compared.", "properties": {"density": {"bar": "met", "least_change_taken_as_resolved": "12%"}, "Young's modulus": {"bar": "missed, with an error in a change of 21% (23% among films), against a bar of 11% and 64% for predicting no change", "least_change_taken_as_resolved": "26%"}, "refractive index": {"bar": "missed, with an error in a change of 4.1% among films, against a bar of 3.5% and 19% for predicting no change", "least_change_taken_as_resolved": "7%"}, "dielectric constant κ": {"bar": "missed, with an error in a change of 37% (45% among films), against a bar of 15% and 90% for predicting no change", "least_change_taken_as_resolved": "57%"}, "Tauc gap": {"bar": "missed, with an error in a change of 23%, against a bar of 9% and 39% for predicting no change", "least_change_taken_as_resolved": "26%"}, "mean bond length": {"bar": "missed, with an error in a change of 2.7% among films, against a bar of 2% and 22% for predicting no change", "least_change_taken_as_resolved": "4%"}, "mean coordination number": {"bar": "missed, with an error in a change of 13% (15% among films), against a bar of 10% and 69% for predicting no change", "least_change_taken_as_resolved": "17%"}}}, "atoms_in_the_cell": {"Hf": 14, "O": 66, "Si": 10, "Zr": 9}, "density_g_per_cm3": 6.1, "mean_coordination": 5.515, "mean_bond_length_angstrom": 2.005, "formation_energy_ev_per_atom": -3.454, "static_dielectric_constant": 13.113, "refractive_index": 1.927, "tauc_gap_ev": 5.703, "electronic_dielectric_constant": 3.62, "hse06_gap_between_levels_at_gamma_ev": 5.72, "failures": ["It gave no elastic constants. They came out unstable, which this method's noise can cause."], "structure_from_the_learned_potential": {"cubic_cell_side_angstrom": 10.851, "positions_angstrom": {"Hf": [[8.147, 1.702, 2.474], [8.451, 2.926, 10.164], [3.762, 7.07, 7.243], [4.283, 9.701, 2.645], [6.348, 0.244, 10.762], [0.698, 2.82, 8.996], [1.611, 4.98, 6.242], [4.407, 1.322, 5.519], [8.109, 7.508, 0.615], [0.068, 4.659, 0.834], [10.503, 7.5, 2.659], [10.083, 6.561, 8.394], [5.874, 5.175, 0.131], [4.963, 2.308, 2.369]], "O": [[1.663, 10.341, 8.212], [2.941, 6.454, 9.107], [7.338, 4.548, 9.879], [0.609, 10.131, 5.891], [4.746, 9.723, 0.591], [4.476, 0.669, 3.604], [6.097, 5.377, 4.274], [3.046, 2.932, 2.344], [6.875, 2.768, 3.557], [9.432, 2.906, 8.367], [5.721, 3.983, 1.647], [6.377, 0.904, 1.78], [4.78, 8.265, 8.575], [6.061, 9.101, 3.153], [6.909, 6.185, 1.585], [5.775, 0.061, 6.073], [8.365, 1.017, 0.251], [10.309, 7.503, 4.858], [0.186, 8.208, 8.843], [3.626, 5.29, 6.239], [1.247, 6.352, 1.495], [10.366, 5.248, 9.741], [2.507, 10.826, 1.672], [2.495, 1.85, 9.383], [7.245, 9.435, 7.719], [4.372, 4.205, 9.607], [5.76, 6.278, 7.16], [2.731, 0.855, 6.302], [10.38, 5.325, 6.492], [4.486, 1.624, 0.409], [8.499, 7.206, 9.458], [4.684, 0.235, 9.243], [0.26, 9.626, 2.616], [1.826, 4.285, 10.564], [7.454, 3.643, 6.335], [3.262, 5.405, 3.169], [8.446, 8.015, 2.856], [0.373, 3.607, 2.504], [10.199, 1.265, 2.019], [3.871, 5.949, 0.419], [9.641, 2.34, 4.271], [4.904, 2.696, 6.996], [8.554, 6.896, 6.876], [1.609, 6.949, 6.765], [8.265, 0.727, 6.508], [9.53, 5.982, 1.645], [0.372, 1.641, 7.232], [8.795, 5.467, 4.376], [8.432, 3.461, 1.44], [8.396, 10.531, 2.867], [4.345, 3.24, 4.455], [3.504, 7.872, 1.974], [10.493, 2.855, 10.698], [9.993, 8.336, 0.801], [7.667, 9.468, 0.306], [1.569, 7.263, 3.672], [2.396, 9.079, 10.214], [6.133, 7.204, 10.318], [1.769, 3.782, 4.683], [6.632, 1.943, 9.549], [2.544, 9.724, 3.874], [3.48, 8.461, 5.923], [7.739, 9.357, 5.142], [0.281, 10.54, 10.363], [1.648, 4.148, 7.94], [1.202, 1.173, 3.698]], "Si": [[1.003, 9.444, 9.392], [9.401, 6.337, 5.565], [3.075, 5.126, 10.059], [1.299, 0.364, 6.864], [7.248, 10.324, 6.363], [0.033, 2.198, 3.188], [2.998, 3.865, 3.638], [2.536, 6.659, 2.475], [1.521, 10.609, 2.965], [7.628, 9.251, 3.531]], "Zr": [[5.656, 4.543, 5.922], [9.008, 2.499, 6.385], [4.1, 7.912, 10.478], [3.061, 0.309, 10.559], [6.841, 7.592, 8.27], [9.681, 10.349, 0.964], [4.712, 2.248, 8.926], [7.487, 4.793, 2.971], [1.577, 8.474, 5.358]]}}, "structure_relaxed_by_dft": {"cubic_cell_side_angstrom": 10.823, "positions_angstrom": {"Hf": [[8.121, 1.685, 2.478], [8.41, 2.901, 10.144], [3.753, 7.067, 7.219], [4.279, 9.661, 2.637], [6.32, 0.232, 10.715], [0.68, 2.898, 8.985], [1.617, 4.971, 6.212], [4.411, 1.318, 5.5], [8.08, 7.471, 0.612], [0.055, 4.641, 0.836], [10.474, 7.468, 2.657], [10.067, 6.536, 8.352], [5.84, 5.16, 0.129], [4.945, 2.288, 2.35]], "O": [[1.644, 10.339, 8.205], [2.935, 6.458, 9.08], [7.323, 4.542, 9.866], [0.596, 10.132, 5.879], [4.732, 9.698, 0.59], [4.475, 0.655, 3.59], [6.076, 5.379, 4.259], [3.019, 2.901, 2.317], [6.845, 2.745, 3.563], [9.404, 2.913, 8.359], [5.708, 3.964, 1.642], [6.36, 0.893, 1.764], [4.779, 8.256, 8.55], [6.047, 9.055, 3.167], [6.872, 6.167, 1.586], [5.796, 0.083, 6.068], [8.338, 1.0, 0.243], [10.283, 7.487, 4.86], [0.168, 8.193, 8.831], [3.613, 5.308, 6.171], [1.236, 6.331, 1.485], [10.397, 5.168, 9.646], [2.499, 10.788, 1.664], [2.474, 1.878, 9.358], [7.256, 9.433, 7.741], [4.363, 4.208, 9.559], [5.742, 6.261, 7.144], [2.74, 0.86, 6.302], [10.351, 5.287, 6.474], [4.468, 1.615, 0.395], [8.489, 7.15, 9.433], [4.647, 0.23, 9.21], [0.256, 9.583, 2.619], [1.816, 4.271, 10.538], [7.455, 3.664, 6.314], [3.25, 5.37, 3.149], [8.429, 7.97, 2.866], [0.373, 3.611, 2.504], [10.17, 1.259, 2.016], [3.843, 5.93, 0.423], [9.613, 2.341, 4.256], [4.897, 2.708, 6.963], [8.527, 6.874, 6.855], [1.59, 6.94, 6.767], [8.288, 0.743, 6.497], [9.487, 5.964, 1.604], [0.392, 1.693, 7.21], [8.801, 5.436, 4.343], [8.397, 3.443, 1.434], [8.372, 10.489, 2.872], [4.335, 3.22, 4.424], [3.496, 7.846, 1.967], [10.453, 2.842, 10.694], [9.96, 8.308, 0.802], [7.632, 9.431, 0.307], [1.563, 7.222, 3.671], [2.383, 9.046, 10.187], [6.115, 7.17, 10.29], [1.755, 3.741, 4.672], [6.596, 1.941, 9.521], [2.54, 9.688, 3.869], [3.461, 8.463, 5.913], [7.734, 9.319, 5.158], [0.291, 10.524, 10.36], [1.731, 4.163, 7.916], [1.205, 1.166, 3.692]], "Si": [[0.991, 9.423, 9.378], [9.373, 6.308, 5.546], [3.058, 5.117, 10.013], [1.295, 0.393, 6.852], [7.266, 10.312, 6.371], [0.039, 2.193, 3.184], [2.976, 3.831, 3.616], [2.528, 6.63, 2.464], [1.518, 10.573, 2.958], [7.614, 9.207, 3.546]], "Zr": [[5.636, 4.537, 5.913], [9.021, 2.528, 6.366], [4.096, 7.899, 10.453], [3.018, 0.322, 10.518], [6.83, 7.574, 8.248], [9.64, 10.313, 0.965], [4.669, 2.242, 8.89], [7.452, 4.78, 2.961], [1.552, 8.461, 5.347]]}}, "run_times": ["melt and quench on the learned potential PET-MAD-S 1.6 (with VASP's single points, to correct its pressure), 6 runs (99 to 102 atoms): 5,897 to 6,237 s each on 4 vCPUs (AMD EPYC).", "r²SCAN+rVV10 relaxation in VASP, 6 runs (99 to 102 atoms): 212 to 452 s each on 16 vCPUs (AMD EPYC, Intel Xeon).", "r²SCAN response to a field in VASP, 4 runs (99 to 102 atoms): 641 to 1,849 s each on 16 vCPUs (AMD EPYC, Intel Xeon).", "r²SCAN+rVV10 force constants in VASP, 4 runs (99 to 102 atoms): 516 to 1,447 s each on 16 vCPUs (AMD EPYC, Intel Xeon).", "r²SCAN+rVV10 elastic constants in VASP, with no result: 1,196 s on 16 vCPUs (AMD EPYC).", "HSE06 levels in VASP, 4 runs (99 to 102 atoms): 124 to 268 s each on 16 vCPUs (AMD EPYC, Intel Xeon).", "r²SCAN optical spectrum in VASP, 4 runs (99 to 102 atoms): 461 to 676 s each on 16 vCPUs (AMD EPYC, Intel Xeon).", "r²SCAN+rVV10 elastic constants in VASP, 5 runs (99 to 102 atoms): 874 to 1,342 s each on 16 vCPUs (AMD EPYC, Intel Xeon)."]}